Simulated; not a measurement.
{"formula": "SnTa2O6", "space_group": "C2/c", "property": "core-level shift in X-ray photoemission", "of": {"line": "Ta 4f", "reference": "tantalum, in space group 229"}, "method": {"name": "r²SCAN without spin–orbit coupling, with a core electron taken out of one atom in a supercell of 108 atoms, and the valence electrons relaxed (ΔSCF). Our own script subtracts the reference crystal's result", "program": "VASP 6.6.1, with our DFT code and pydefect 0.10.1 for a charged supercell's images", "known_error": "In our tests on 16 lines of oxides with a gap, 11 shifts were 0.4 to 1.5 eV above the measured ones, by 1.1 on average, and the others, which were Ti's and those of the narrow-gap Bi₂O₂Se, were up to 0.8 below them."}, "notes": ["The hole leaves the supercell charged. The screening part includes a correction of +0.33 eV for its periodic images, with the electrons' permittivity of 5.2 to 6.1 that our DFT code gives in r²SCAN.", "Counted from the valence band's top, as the known error's measurements of such crystals are too, a shift tells as much of that top as of the atom's charge. Counted from the Fermi level, as most spectra are, the line would lie higher by up to that top's real distance from the conduction band. The top is r²SCAN's, whose error differs between kinds of state, so a small shift between two crystals with unlike tops may be the functional's.", "A positive shift is a higher binding energy than the reference's. The initial-state part is from the level's depth in the ground state, and the screening part is positive where the hole is screened less well than in the reference. Satellites, vibrations and surfaces are left out.", "The level's depth is from the crystal's own cell, and the screening part from two runs of the supercell with the same settings, with the hole and without. There the hole's atom is a species of its own, and the others may have softer PAW files.", "The reference was calculated at its measured structure.", "The remaining notes are on the crystal's structure and ground state.", "The gap in r²SCAN is typically 20 to 30% too narrow, by our tests."], "values": {"binding_energy_from_the_valence_band_top_eV": 24.74, "binding_energy_shift_eV": 3.14, "initial_state_part_eV": 1.53, "screening_part_eV": 1.6, "counted_from": "the valence band's top", "reference_counted_from": "the Fermi level"}, "structure": {"cell": {"a": 17.264, "b": 4.87, "c": 5.556, "beta": 91.38}, "sites": [["Sn", "4e", 0, 0.2289, 0.25], ["Ta", "8f", 0.1699, 0.2434, 0.6635], ["O", "8f", 0.073, 0.08, 0.5945], ["O", "8f", 0.1442, 0.4594, 0.928], ["O", "8f", 0.2188, 0.062, 0.3515]], "relaxed_in": "r²SCAN", "starting_structure": "a calculated one from the Materials Project"}, "ground_state": {"method": "r²SCAN", "program": "our DFT code", "energy_above_hull_meV_per_atom": 0, "magnetic_order": "none"}, "notes_on_the_results": {"notes": ["The remaining notes are on the crystal's structure and ground state.", "The crystal's relaxation began in space group Cc with 18 atoms in the primitive cell, and ended within 0.03 Å of the higher symmetry of space group C2/c."]}, "run_times": {"this_property": ["Our DFT code, r²SCAN DFPT permittivity and Born charges with their ground state (18 atoms, 100 k-points, 100-point k-mesh for the density and further k-points of its own for the field's response): 14 s on 16 vCPUs (AMD EPYC).", "pydefect, image-charge correction: 1 s on 4 vCPUs (AMD EPYC).", "Its runs, timed or not, include those on its reference."]}}